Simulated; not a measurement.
{"formula": "EuYCuSeS2", "space_group": "Cmcm", "property": "band gap", "method": {"name": "HSE06, without phonons or spin–orbit coupling", "program": "our DFT code", "known_error": "In our tests on three rock-salt chalcogenides of divalent europium, HSE06's gap was 1 to 1.5 eV narrower than the measured one, and we have no test on its other compounds."}, "notes": ["The least direct gap is taken within one spin.", "With divalent europium this gap depends on the code: VASP's is usually about 0.3 eV narrower than our DFT code's.", "HSE06 with spin–orbit coupling isn't set up here for magnets.", "Coordinates of k are in the reciprocal axes of the conventional cell.", "The remaining notes are on the crystal's structure and ground state.", "r²SCAN can make the volume of a compound of divalent Eu 5% too small.", "r²SCAN puts europium's filled 4f states too high, so the real gap may be much wider than r²SCAN's.", "r²SCAN can choose the wrong magnetic order, or give one to a crystal that really has none."], "caution": "The crystal's structure or ground state is in some doubt; see the notes after the results.", "structure": {"cell": {"a": 3.943, "b": 13.091, "c": 10.51}, "sites": [["Eu", "4c", 0, 0.2352, 0.25], ["Y", "4a", 0, 0, 0], ["Cu", "4c", 0, 0.5262, 0.25], ["Se", "4c", 0, 0.9124, 0.25], ["S", "8f", 0, 0.3669, 0.5752]], "relaxed_in": "r²SCAN", "starting_structure": "a calculated one from the Open Quantum Materials Database"}, "values": {"band_gap_eV": 1.5, "gap_type": "indirect, but nearly direct", "valence_top_at": "Γ", "conduction_bottom_at": "zone-boundary point k = (0, 1, 0)", "least_direct_gap_eV": 1.51, "least_direct_gap_at": "zone-boundary point k = (0, 1, 0)", "band_gap_with_spin_orbit_eV": null}, "ground_state": {"method": "r²SCAN", "program": "our DFT code", "energy_above_hull_meV_per_atom": 18, "band_gap_eV": 0.19, "magnetic_order": "ferromagnetic", "kind_of_order_is_decided_in_this_method": false}, "notes_on_the_results": {"notes": ["Both edges belong to the majority spin.", "The remaining notes are on the crystal's structure and ground state.", "The magnetic order is undecided, since the lowest states are too close to rank with confidence."]}, "run_times": {"this_property": ["Our DFT code, HSE06 single point with band energies (12 atoms, 24 k-points, bands at 5 k-points, spin-polarised): 25 s on 16 vCPUs (AMD EPYC)."]}}